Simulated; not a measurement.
{"formula": "C29H32N4O4", "space_group": "I-4", "property": "band gap", "method": {"name": "HSE06, without phonons or spin–orbit coupling, but for the values that name the coupling", "program": "dft", "known_error": "In our tests on crystals of molecules or rare-gas atoms, HSE06's gap was 2 to 4.6 eV narrower than our G₀W₀'s and 3.8 narrower than one measured band gap, though 0.3 above one edge of absorption."}, "notes": ["HSE06's band edges were sought on its k-mesh, at points where the ground state's bands lie at or near their edges, and where its own levels pointed to a narrower gap. So a place that symmetry doesn't fix is usually taken from those bands, and is only rough.", "Coordinates of k are in the reciprocal axes of the conventional cell."], "values": {"band_gap_eV": 4.15, "gap_type": "indirect, but nearly direct", "valence_top_at": "near k = (0, 0, 0.62)", "conduction_bottom_at": "zone-boundary point k = (0.5, 0.5, 0.5)", "least_direct_gap_eV": 4.18, "least_direct_gap_at": "zone-boundary point k = (0.5, 0.5, 0.5)", "band_gap_with_spin_orbit_eV": 4.15}, "structure": {"cell": {"a": 12.533, "c": 8.123}, "sites": [["C", "2a", 0, 0, 0], ["C", "8g", -0.0023, 0.1012, 0.1045], ["C", "8g", 0.0539, 0.7242, 0.312], ["C", "8g", 0.0684, 0.649, 0.4364], ["C", "8g", 0.0994, 0.825, 0.3278], ["C", "8g", 0.1288, 0.6714, 0.577], ["C", "8g", 0.1601, 0.8484, 0.467], ["C", "8g", 0.1756, 0.7728, 0.5889], ["H", "8g", -0.0103, 0.1704, 0.0228], ["H", "8g", -0.005, 0.2963, 0.2067], ["H", "8g", 0.0211, 0.3751, 0.8175], ["H", "8g", 0.0301, 0.5719, 0.4249], ["H", "8g", 0.0719, 0.1086, 0.1747], ["H", "8g", 0.072, 0.1928, 0.5197], ["H", "8g", 0.1111, 0.2995, 0.7197], ["H", "8g", 0.2229, 0.7927, 0.6966], ["O", "8g", 0.0901, 0.9053, 0.2149], ["N", "8g", 0.0998, 0.3639, 0.7926]], "relaxed_in": "r²SCAN+rVV10", "starting_structure": "a measured one from the Crystallography Open Database"}, "ground_state": {"method": "r²SCAN+rVV10", "program": "dft", "energy_above_hull_meV_per_atom": 192, "band_gap_eV": 3.33, "magnetic_order": "none"}, "notes_on_the_results": {"notes": ["Spin–orbit coupling doesn't change the gap in r²SCAN on this structure, and so is taken not to change HSE06's."]}, "run_times": {"this_property": ["HSE06 single point with band energies (69 atoms, 3×3×3 k-mesh, bands at 5 k-points): 2.4 min on 16 vCPUs (Intel Xeon).", "r²SCAN single point, 2 runs (69 atoms): 16 s (3×3×3 k-mesh) and 25 s (81 k-points) on 16 vCPUs (Intel Xeon).", "r²SCAN single point with band energies, 2 runs (69 atoms, 3×3×3 k-mesh): 37 s (bands at 28 k-points) and 38 s (bands at 26 k-points) on 16 vCPUs (Intel Xeon).", "r²SCAN+SOC single point with band energies (69 atoms, 3×3×3 k-mesh, with a search for the band edges over many further k-points): 1.9 min on 16 vCPUs (Intel Xeon).", "Together these used 99 vCPU-minutes.", "Of these, the runs added for a study of the band edges with spin–orbit coupling (methods run: r²SCAN, r²SCAN+SOC) used 61 vCPU-minutes.", "A calculation may also rest on runs that weren't added for it."]}}